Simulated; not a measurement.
{"formula": "BiMgTaO5", "space_group": "Pbca", "property": "spin–orbit splittings at the band edges", "method": {"name": "r²SCAN with spin–orbit coupling", "program": "dft", "known_error": "In our tests on 11 semiconductors with no atom heavier than tellurium, r²SCAN's split-off energies were typically 5% under the measured ones (in Carrier and Wei, arXiv:cond-mat/0403409), while its gaps are usually too narrow, and its spin splittings have had only one test against measurement (Sakano et al., arXiv:1205.3005)."}, "notes": ["The bands, and so the gap, were made self-consistent with spin–orbit coupling, with no atom moved.", "The crystal has an inversion, which with time reversal keeps every level twofold, so no band's spins are split.", "Coordinates of k are in the reciprocal axes of the conventional cell.", "The remaining notes are on the crystal's structure and ground state.", "With spin–orbit coupling a gap in r²SCAN is usually too narrow, so it needn't be nearer the real one than the gap without."], "caution": "The crystal's structure or ground state is in some doubt; see the notes after the results.", "values": {"r²SCAN_gap_without_the_coupling_eV": 3.58, "r²SCAN_gap_with_the_coupling_eV": 3.22, "valence_top_at": "near k = (0.29, 0, 0)", "conduction_bottom_at": "Γ", "valence_spin_splitting_meV": 0, "valence_spin_splitting_coefficient_α_eV_Å": 0, "conduction_spin_splitting_meV": 0, "conduction_spin_splitting_coefficient_α_eV_Å": 0}, "structure": {"cell": {"a": 5.299, "b": 15.627, "c": 9.892}, "sites": [["Bi", "8c", 0.0732, 0.249, 0.1355], ["Mg", "8c", 0.0141, 0.0828, 0.3478], ["Ta", "8c", 0.0708, 0.0638, 0.8832], ["O", "8c", 0.0487, 0.6726, 0.6928], ["O", "8c", 0.1778, 0.5509, 0.4757], ["O", "8c", 0.1876, 0.6219, 0.989], ["O", "8c", 0.2219, 0.6698, 0.273], ["O", "8c", 0.2285, 0.5081, 0.7385]], "relaxed_in": "r²SCAN", "starting_structure": "a calculated one from the Alexandria database"}, "ground_state": {"method": "r²SCAN", "program": "dft", "energy_above_hull_meV_per_atom": 41, "magnetic_order": "none"}, "notes_on_the_results": {"notes": ["Without the coupling, neither edge is a threefold level that lies clear of the other bands, so no split-off energy is given.", "The remaining notes are on the crystal's structure and ground state.", "Learned potentials relaxed some other structures of this formula and put them higher, and DFT didn't calculate them, so one may still be lower.", "The ground state's band edges weren't searched for again with spin–orbit coupling, so its gap with that may be too wide.", "Without spin–orbit coupling, a wide gap in r²SCAN of an oxide of Bi is typically within about 10% of the measured edge of absorption."]}, "run_times": {"this_property": ["r²SCAN+SOC single point with band energies (64 atoms, 12 k-points, with a search for the band edges over many further k-points): 95 s on 16 vCPUs (Intel Xeon)."]}}